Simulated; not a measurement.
{"formula": "TiO2", "space_group": "P4_2/mnm", "property": "a dopant's or impurity's charge states, levels and formation energy", "of": {"defect": "Mg on Ti's site"}, "series": ["Guests on Ti's site in TiO2 (P4_2/mnm)", "Mg on Ti's site in different crystals"], "results": {"r²SCAN": {"method": {"name": "r²SCAN supercell at one k-point, searched from several starting structures in PBEsol, corrected for its size, and set against HSE06's band edges, with the energies of the states that are stable or nearly so from a larger supercell of 192 atoms", "program": "VASP 6.6.1 for the supercells and the alignment of the band edges, and our DFT code for the host's permittivities, gap in HSE06 and competing phases, with our own scripts for the search, the relaxations and the size correction", "known_error": "As it's run here, against 16 measured levels of s and p elements on a site (12 in Si or Ge), this method was 0.09 eV off on average, or 7% of the gap (34% at worst), where guessing mid-gap is 31% off. That passed our mark. It gave no value for 2 more. The tests of the method as it's run here weren't blind: the calculation, and our rules for which values count, were refined after results on those cases had been seen, though nothing was fitted to them. Formation energies were checked only for 8 interstitial 3d metals in Si, and were 0.43 eV (16%) from measured ones on average, and mostly too low.", "formation_energies": "They are VASP's, all raised by 0.11 eV, which is our DFT code's difference from it on single points at a charge of −2, each with its own elements. That is because VASP's PAW files here are lighter. At a charge of 0 the shifted energy still lies about 0.13 eV above our DFT code's."}, "values": {"host_band_gap_in_HSE06_eV": 3.38, "stable_charges": [0, -2], "further_charges_may_be_stable": true, "transition_levels": [{"charges": "0/-2", "above_valence_band_eV": 0.29, "below_conduction_band_eV": 3.09}], "formation_energy_with_fermi_level_at_valence_band_top_eV": {"0": 3.55, "-2": 4.13}, "formation_energy_with_fermi_level_in_mid_gap_eV": 0.75, "growth_for_these_energies": {"favours_the_defect": "most", "chemical_potentials_from_elements_at_0_K_eV": {"Mg": -5.23, "Ti": -7.76}, "in_equilibrium_with": ["O₂ gas at 1000 K and 1 bar", "solid MgTi₂O₅ from the Materials Project"]}}, "bader_charges": {"method": "Bader's partition of r²SCAN's density in our DFT code, on VASP's structures and spins, in units of e. They are usually much smaller than formal charges.", "by_the_cell's_charge": {"0": {"guest": 1.76, "atom_that_it_replaces": 2.38, "nearest_neighbours": [{"element": "O", "count": 5, "mean_charge": -1.23, "in_the_perfect_crystal": -1.19}]}, "−2": {"guest": 1.76, "atom_that_it_replaces": 2.38, "nearest_neighbours": [{"element": "O", "count": 6, "mean_charge": -1.22, "in_the_perfect_crystal": -1.19}]}}}, "second_code": {"method": "Our DFT code repeated the stable states in r²SCAN as single points on VASP's structures and spins, with its own PAW files and its own energies of the elements. It then searched each for a lower electronic state, with the spin free and the atoms held. The structures, the band edges, any change in a larger supercell and any hydrogen-like estimate are taken from the first calculation, so those aren't checked.", "levels_above_valence_band": {"(0/−2)": {"VASP_eV": 0.29, "dft_eV": 0.35, "difference_as_percent_of_the_gap": 1.9}}, "formation_energy_from_the_elements_in_mid_gap": {"VASP_eV": 3.17, "dft_eV": 3.28, "difference_as_percent": 3.4}, "search_by_charge": {"0": "It found no state more than 0.05 eV lower.", "−2": "It found no state more than 0.05 eV lower."}}}, "HSE06": {"method": {"name": "HSE06 supercell at one k-point, with the atoms relaxed from where r²SCAN left them after a search in PBEsol, and corrected for its size, with r²SCAN's changes of energy in a larger supercell of 192 atoms", "program": "Our DFT code, after the semilocal runs in VASP 6.6.1, with our own scripts for the search, the relaxations and the size correction", "known_error": "As it's run here, against 18 measured levels of s and p elements on a site (13 in Si or Ge), this method was 0.08 eV off on average, or 9% of the gap (36% at worst), and mostly too high, where guessing mid-gap is 32% off. That passed our mark. The tests of the method as it's run here weren't blind: the calculation, and our rules for which values count, were refined after results on those cases had been seen, though nothing was fitted to them."}, "values": {"host_band_gap_eV": 3.42, "stable_charges": [0, -2], "further_charges_may_be_stable": true, "transition_levels": [{"charges": "0/-2", "above_valence_band_eV": 0.58, "below_conduction_band_eV": 2.83}]}}, "DD-RSH-CAM": {"method": {"name": "DD-RSH-CAM supercell at one k-point, with the atoms relaxed from where r²SCAN left them after a search in PBEsol, and corrected for its size, with r²SCAN's changes of energy in a larger supercell of 192 atoms", "program": "Our DFT code, after the semilocal runs in VASP 6.6.1, with our own scripts for the search, the relaxations and the size correction", "known_error": "As it's run here, against 16 measured levels of s and p elements on a site (13 in Si or Ge), this method was 0.10 eV off on average, or 10% of the gap (42% at worst), and mostly too high, where guessing mid-gap is 31% off. That passed our mark. It gave no value for 2 more. The tests of the method as it's run here weren't blind: the calculation, and our rules for which values count, were refined after results on those cases had been seen, though nothing was fitted to them."}, "values": {"host_band_gap_eV": 4.12, "stable_charges": [0, -2], "further_charges_may_be_stable": true, "transition_levels": [{"charges": "0/-2", "above_valence_band_eV": 0.94, "below_conduction_band_eV": 3.18}]}}}, "agreement": "The functionals r²SCAN, HSE06 and DD-RSH-CAM agree that this defect can turn negative (an acceptor level), and that it is stable at a charge of 0 and −2. A level counts here however deep it is, and needn't dope the crystal. Further charges may be stable in each. The one level that can be compared is (0/−2): r²SCAN, HSE06 and DD-RSH-CAM put it 9%, 17% and 23% of the way up their gaps, and differ by 14% of the gap. These results aren't independent: the hybrids start from r²SCAN's structures and spins, or from each other's, and try no other charge, and r²SCAN takes HSE06's band edges.", "formation_energy_from_the_elements_in_mid_gap": {"about": "The guest comes from its element at 0 K, and any atom that it replaces returns to its own, so no compound limits their chemical potentials. The Fermi level is in the middle of HSE06's gap, and each method has its own lowest charge there. The elements have r²SCAN's structures and magnetic orders in each method, but for weak moments and moves worth under 0.05 eV, and any change that r²SCAN found in a larger supercell is added in each. Unless it's noted otherwise, the r²SCAN and rev-vdW-DF2 values are VASP's, shifted by our DFT code's difference from it on single points in r²SCAN. The HSE06 value comes from the same code and supercells as its levels, with no dispersion forces. The rev-vdW-DF2 value comes from single points in VASP on r²SCAN's structures and spins, at each charge within 0.5 eV of the lowest in r²SCAN. HSE06's and rev-vdW-DF2's formation energies haven't been checked against measurements. HSE06's value rests on elemental Ti, and a hybrid is poorly suited to a metal with partly filled d bands.", "r²SCAN": {"program": "VASP, shifted towards our DFT code", "charge": -2, "energy_eV": 3.28}, "HSE06": {"program": "our DFT code", "charge": -2, "energy_eV": 3.6, "by_charge_with_fermi_level_at_valence_band_top_eV": {"0": 5.85, "−2": 7.01}}, "rev-vdW-DF2": {"program": "VASP, shifted towards our DFT code", "charge": -2, "energy_eV": 2.91}, "agreement": {"on_the_sign": "they agree", "spread_eV": 0.69, "spread_as_percent_of_the_mean_size": 21}}, "explaining_quantities": {"about": "These are for the first supercell, and the charges that came out stable, except those whose energy is only an estimate. Each functional relaxes from the last one's structure, and stops once it's predicted to gain under 8 meV more (16 in r²SCAN, after its first step), so distances may be a few hundredths of an Å off its own minimum, or still the last one's. One k-point can split bonds that should be equal, by as much as 6% for a soft centre in a narrow gap, and so a splitting of that size doesn't show a real distortion. A guest's move off its site may be false too. Orbitals are Kohn–Sham ones at the supercell's one k-point, which misses the band edges, and count from that functional's own valence-band top with no correction for the cell's charge, so they aren't transition levels. The nearest atoms needn't all be bonded.", "host_band_edges_on_r²SCAN's_structure_with_the_mean_potentials_aligned": {"r²SCAN": {"valence_band_top_eV": 0.0, "conduction_band_bottom_eV": 2.19}, "HSE06": {"valence_band_top_eV": -0.63, "conduction_band_bottom_eV": 2.75}}, "r²SCAN": {"moments_and_shares": "within VASP's atomic spheres", "nearest_atoms_of_the_replaced_atom_Å": {"O": [1.95, 1.95, 1.95, 1.95, 1.98, 1.98]}, "by_charge": {"0": {"nearest_atoms_Å": {"O": [1.97, 1.98, 2.0, 2.01, 2.03], "Ti": [2.84]}, "guest_off_its_site_Å": 0.16, "largest_move_of_a_host_atom_Å": 0.9, "the_cell's_moment_μB": 0, "highest_filled_orbital": {"eV": -0.17, "percent_on_the_guest": 0}, "lowest_empty_orbital": {"eV": 2.42, "percent_on_the_guest": 0}}, "-2": {"no_atom_moved_in_this_functional": true, "nearest_atoms_Å": {"O": [2.04, 2.03, 2.05, 2.05, 2.05, 2.06]}, "guest_off_its_site_Å": 0.0, "largest_move_of_a_host_atom_Å": 0.11, "the_cell's_moment_μB": 0, "highest_filled_orbital": {"eV": -0.15, "percent_on_the_guest": 0}, "lowest_empty_orbital": {"eV": 2.39, "percent_on_the_guest": 0}}}}, "HSE06": {"moments_and_shares": "Hirshfeld's and Voronoi's, in our DFT code", "nearest_atoms_of_the_replaced_atom_Å": {"O": [1.94, 1.94, 1.94, 1.94, 1.99, 1.99]}, "by_charge": {"0": {"nearest_atoms_Å": {"O": [1.98, 1.99, 2.02, 2.04, 2.04], "Ti": [2.85]}, "guest_off_its_site_Å": 0.17, "largest_move_of_a_host_atom_Å": 0.92, "the_cell's_moment_μB": 0, "highest_filled_orbital": {"eV": -0.2, "percent_on_the_guest": 0}, "lowest_empty_orbital": {"eV": 3.64, "percent_on_the_guest": 0}}, "-2": {"nearest_atoms_Å": {"O": [2.06, 2.06, 2.06, 2.06, 2.06, 2.06]}, "guest_off_its_site_Å": 0.0, "largest_move_of_a_host_atom_Å": 0.12, "the_cell's_moment_μB": 0, "highest_filled_orbital": {"eV": -0.18, "percent_on_the_guest": 0}, "lowest_empty_orbital": {"eV": 3.57, "percent_on_the_guest": 0}}}}, "DD-RSH-CAM": {"moments_and_shares": "Hirshfeld's and Voronoi's, in our DFT code", "nearest_atoms_of_the_replaced_atom_Å": {"O": [1.94, 1.94, 1.94, 1.94, 1.99, 1.99]}, "by_charge": {"0": {"nearest_atoms_Å": {"O": [1.96, 1.99, 2.03, 2.05, 2.05], "Ti": [2.84]}, "guest_off_its_site_Å": 0.19, "largest_move_of_a_host_atom_Å": 0.93, "the_cell's_moment_μB": 0, "highest_filled_orbital": {"eV": -0.21, "percent_on_the_guest": 0}, "lowest_empty_orbital": {"eV": 4.33, "percent_on_the_guest": 0}}, "-2": {"nearest_atoms_Å": {"O": [2.06, 2.06, 2.06, 2.06, 2.08, 2.08]}, "guest_off_its_site_Å": 0.0, "largest_move_of_a_host_atom_Å": 0.13, "the_cell's_moment_μB": 0, "highest_filled_orbital": {"eV": -0.18, "percent_on_the_guest": 0}, "lowest_empty_orbital": {"eV": 4.27, "percent_on_the_guest": 0}}}}}, "structure": {"host": {"relaxed_in": "r²SCAN", "relaxed_by": "our DFT code", "cell": {"a": 4.596, "c": 2.953}, "sites": [["Ti", "2a", 0, 0, 0], ["O", "4f", 0.3046, 0.3046, 0]], "starting_structure": "a measured one from the Crystallography Open Database"}, "defect_in_r²SCAN": {"supercell_vectors_Å": [[9.193, 0.0, -2.953], [0.0, 4.596, -8.859], [4.596, 9.193, 0.0]], "the_16_nearest_atoms_from_the_guest_by_charge_Å": {"0": [["O", 0.87, -0.87, -1.54], ["O", 0.76, -0.77, 1.66], ["O", 1.32, 1.5, 0.1], ["O", -1.54, -1.29, 0.09], ["O", -1.0, 0.99, -1.46], ["Ti", -0.1, 0.07, -2.84], ["O", -0.95, 1.68, 2.13], ["Ti", -0.03, 0.05, 3.17], ["O", 1.23, -3.06, 0.1], ["O", 3.05, -1.32, 0.1], ["Ti", 2.14, -2.24, -1.35], ["Ti", 2.07, -2.15, 1.58], ["O", -1.49, -1.31, -2.86], ["Ti", 2.16, 2.38, -1.36], ["O", 1.3, 1.49, -2.88], ["Ti", 2.18, 2.29, 1.57]], "-2": [["O", 1.44, 1.44, 0.0], ["O", -1.44, -1.44, 0.0], ["O", -0.93, 0.93, 1.58], ["O", -0.93, 0.93, -1.58], ["O", 0.93, -0.93, 1.58], ["O", 0.94, -0.93, -1.58], ["Ti", 0.01, 0.0, -2.91], ["Ti", 0.0, 0.0, 2.92], ["O", -1.39, 3.18, 0.0], ["O", 1.39, -3.19, 0.0], ["O", -3.19, 1.39, 0.0], ["O", 3.19, -1.39, 0.0], ["Ti", -2.25, 2.25, 1.47], ["Ti", 2.25, -2.26, -1.47], ["Ti", -2.25, 2.26, -1.49], ["Ti", 2.25, -2.26, 1.49]]}}}, "notes": {"on all the methods": ["Charges from 0 to −2 were calculated, in a supercell of 78 atoms whose images lie 9.7 Å apart. There, at one mean-value k-point, away from Γ, VASP relaxed 41 defect structures with PBEsol, and then, with r²SCAN, the best at each charge that the defect held. A relaxation stops, often at its first step in the second functional, once it is predicted to gain under 4 meV more in the first or 8 meV in the second (16 after its first step), and that gain is counted. One that runs out of steps may have up to 50 meV left. The size correction (after Kumagai and Oba) uses a static permittivity of over 200. Of the structures in PBEsol, 16 began from random distortions, at charges of 0 and −2, and twelve of these came to no usable end. Where PBEsol left other forms near the best there, the lowest few were relaxed in r²SCAN too. Last, at 0, ten in PBEsol began with two of the host's O atoms joined, which led to a lower state at a charge of 0. That stage, with its finds carried to nearby charges, lowered the first supercell's own state by 0.25 eV at 0.", "No run was made at a positive charge, since the search stops where PBEsol shows no level of the defect's own for more holes, so such a state isn't ruled out.", "This Mg has no valence electron left to give once the defect's charge is −2, so at 0 the further holes are on the host's atoms.", "Only the nearest neighbours are listed, so longer bonds may be left out.", "Every value leaves out spin–orbit coupling, which in r²SCAN hardly changes the host's gap.", "The host was relaxed with its symmetry kept. On a coarser k-mesh that both codes took, VASP's gap with the supercell's PAW files differs from our DFT code's in HSE06 by −0.077 eV (−2.3%), and in DD-RSH-CAM by −0.083 eV (−2.1%). The conduction-band bottom is set by our DFT code's gap, so depths below it from VASP's cells would change by as much against VASP's own.", "DD-RSH-CAM's share of exact exchange comes from the electronic permittivity in r²SCAN, and wasn't made self-consistent. Fitted to the screening in the random-phase approximation on r²SCAN's bands, its inverse range is 1.44 Å⁻¹.", "The search can still miss a lower structure. In 91 settled defects of a random sample, twelve further random starting structures at each charge that they held lowered the least energy at some Fermi level by over 0.1 eV in 11, in r²SCAN's first supercell. The median of those falls was 0.4 eV (17% of the gap), and the largest 1.9 eV. Counting unstable charges too, 27 of 424 states fell by over 0.1 eV. This record's values include no such further random structures.", "At a charge of 0, the search's last stage replaced its earlier state, for a gain of under 0.5 eV. That earlier state could still be the lower in a larger supercell or a hybrid.", "To scale any error here, 0.1 eV is 3% of this crystal's gap in HSE06. The tests and other runs of ours that the methods' notes cite mostly used earlier builds of the programs."], "on r²SCAN": ["Aligned by the mean electrostatic potential, HSE06's valence-band top lies 0.63 eV below r²SCAN's, and its conduction-band bottom 0.56 eV above r²SCAN's, whose gap is 2.19 eV with the supercell's settings. Unless it is said below, a deep level stays put while those edges move, so its depth changes by that edge's shift.", "With r²SCAN, VASP also relaxed the states that are stable or nearly so in a larger supercell, of 192 atoms whose images lie 13.0 Å apart, and corrected them likewise. That changed their energies by +0.04 eV at 0 and +0.09 eV at −2. The results include those changes, while the structures are the first cell's. Any other charge takes the change of the nearest one that was repeated. Counting from the valence-band top, the first cell alone gave (0/−2) at 0.26 eV.", "The level (0/−2) takes more than one electron at once (negative U), and there the charge −1 lies 0.29 eV higher by a hydrogen-like estimate.", "At a charge of −2, it has 6 O at 2.05 Å, where Ti had 6 O at 1.95 to 1.98 Å. At a charge of 0, it has 5 O at 1.97 to 2.03 Å, where Ti had 6 O at 1.95 to 1.98 Å (of which 1 O is now 2.88 Å away), and one O atom has moved 0.9 Å away from the defect's site, and two O have formed a bond of 1.49 Å.", "O₂ is taken as no richer than at 1000 K and 1 bar, and all else is at 0 K. With the Fermi level less than 1.31 eV below the conduction-band bottom its energy is below zero, so it would form until it had pushed the Fermi level back.", "The level (0/−2) lies inside r²SCAN's own valence band, and would leave the gap if it moved with that edge to HSE06's. In such a compound of Ti, HSE06's gap may be too wide as well as too narrow, and the levels' depths err with it. The edges' error also passes into the formation energies of charged states, and of those with a shallow or localised carrier.", "The chemical potentials rest on energies at 0 K in r²SCAN, by our DFT code, of the elements, the host and any competing phases, each relaxed within its symmetry and searched for lower magnetic states in small cells. Those phases were picked from lists of known and predicted crystals by earlier calculations and learned potentials' estimates, so one may have been missed. Unmeasured cells that seem to be only the host with a little of the guest weren't counted.", "Between the charges 0 and −2 this Mg's Bader charge changes by only 0.01 e, so the carriers that make that difference probably lie mostly on the host's atoms."], "on HSE06": ["Our DFT code then relaxed the perfect cell and two of the defect's structures in HSE06, on the same lattice. The perfect cell's atoms moved by up to 0.01 Å, which gained 0.06 eV, and the defect's structures were given the same moves beforehand. The valence-band top and the gap of 3.42 eV are HSE06's by our DFT code for the crystal's own cell, whose atoms were relaxed likewise, but on a k-mesh and with its symmetry kept. That widened the gap by 0.04 eV.", "At each structure's end our DFT code searched for a lower electronic state, with the net spin free. The atoms were held in that search, so it can miss a state that is lower only once they have moved. For the states that count it found none more than 0.03 eV lower.", "With r²SCAN, VASP also relaxed the states that are stable or nearly so in a larger supercell, of 192 atoms whose images lie 13.0 Å apart, and corrected them likewise. That changed their energies by +0.04 eV at 0 and +0.09 eV at −2. HSE06 wasn't run in that cell, and its energies at those charges are given the same changes. Any other charge takes the change of the nearest one that was repeated.", "As the Fermi level rises through the gap, the defect's charge goes from 0 to −2. (0/−2) lies 0.58 eV above the valence-band top and 2.83 eV below the conduction-band bottom. It takes more than one electron at once (negative U), and there the charge −1 lies 0.58 eV higher by a hydrogen-like estimate. No positive state was found to be stable in the gap.", "Counting from the valence-band top, the study from r²SCAN's energies, in HSE06's gap of 3.38 eV on r²SCAN's structure, has (0/−2) at 0.29 eV.", "At a charge of −2, it has 6 O at 2.06 Å, where Ti had 6 O at 1.94 to 1.99 Å. At a charge of 0, it has 5 O at 1.98 to 2.04 Å, where Ti had 6 O at 1.94 to 1.99 Å (of which 1 O is now 2.91 Å away), and one O atom has moved 0.9 Å away from the defect's site, and two O have formed a bond of 1.44 Å.", "The defect's own relaxation in HSE06 gained 0.11 eV at 0 and 0.03 eV at −2.", "In such a compound of Ti, HSE06's gap may be too wide as well as too narrow, and the levels' depths err with it."], "on DD-RSH-CAM": ["Our DFT code then relaxed the perfect cell and two of the defect's structures in DD-RSH-CAM, on the same lattice. The perfect cell's atoms moved by up to 0.02 Å, which gained 0.12 eV, and the defect's structures were given the same moves beforehand. The valence-band top and the gap of 4.12 eV are DD-RSH-CAM's by our DFT code for the crystal's own cell, whose atoms were relaxed likewise, but on a k-mesh and with its symmetry kept. That widened the gap by 0.07 eV. DD-RSH-CAM's share of exact exchange falls from 100% at short range to 14% at long range, which is the inverse of the crystal's electronic permittivity, and is half way between at 0.3 Å. Where a band edge is made of d levels whose shell isn't full, DD-RSH-CAM's gap can be far too wide: by 1 to 3 eV in the monoxides from MnO to NiO (Liu et al., 2020, J. Phys.: Condens. Matter 32, 015502). In our tests it is 0.7 eV too wide in TiO₂, whose shell is empty, and in LiCoO₂, whose cobalt has no moment, it is 6.5 eV where HSE06 gives 4.2.", "At each structure's end our DFT code searched for a lower electronic state, with the net spin free. The atoms were held in that search, so it can miss a state that is lower only once they have moved. For the states that count it found none more than 0.03 eV lower.", "With r²SCAN, VASP also relaxed the states that are stable or nearly so in a larger supercell, of 192 atoms whose images lie 13.0 Å apart, and corrected them likewise. That changed their energies by +0.04 eV at 0 and +0.09 eV at −2. DD-RSH-CAM wasn't run in that cell, and its energies at those charges are given the same changes. Any other charge takes the change of the nearest one that was repeated.", "As the Fermi level rises through the gap, the defect's charge goes from 0 to −2. (0/−2) lies 0.94 eV above the valence-band top and 3.18 eV below the conduction-band bottom. It takes more than one electron at once (negative U), and there the charge −1 lies 0.93 eV higher by a hydrogen-like estimate. No positive state was found to be stable in the gap.", "Counting from the valence-band top, the study from r²SCAN's energies, in HSE06's gap of 3.4 eV, has (0/−2) at 0.29 eV. That puts (0/−2) 3.09 eV below HSE06's conduction-band bottom.", "At a charge of −2, it has 6 O at 2.07 Å, where Ti had 6 O at 1.94 to 2.00 Å. At a charge of 0, it has 5 O at 1.96 to 2.05 Å, where Ti had 6 O at 1.94 to 2.00 Å (of which 1 O is now 2.94 Å away), and one O atom has moved 0.9 Å away from the defect's site, and two O have formed a bond of 1.44 Å.", "The defect's own relaxation in DD-RSH-CAM gained 0.16 eV at 0 and 0.05 eV at −2."]}, "run_times": ["HSE06 single point, with a search for lower states, in our DFT code (78 atoms): 19 s on one H200.", "HSE06 relaxation, with a search for lower states, in our DFT code, 2 runs (78 atoms): 16 s each on one H200.", "HSE06 band edges of the host in our DFT code (6 atoms): 11 s on 16 vCPUs (AMD EPYC).", "HSE06 relaxation of the host's own cell in our DFT code (6 atoms): 34 s on 8 vCPUs (Intel Xeon).", "HSE06 band edges of the host in our DFT code (6 atoms): 11 s on 8 vCPUs (AMD EPYC).", "HSE06 relaxation, with a search for lower states, in our DFT code (78 atoms): 567 s on 8 vCPUs (AMD EPYC).", "DD-RSH-CAM single point, with a search for lower states, in our DFT code (78 atoms): 27 s on one H200.", "DD-RSH-CAM relaxation, with a search for lower states, in our DFT code, 2 runs (78 atoms): 14 to 33 s each on one H200.", "DD-RSH-CAM band edges of the host in our DFT code (6 atoms): 13 s on 16 vCPUs (AMD EPYC).", "DD-RSH-CAM relaxation of the host's own cell in our DFT code (6 atoms): 21 s on 8 vCPUs (AMD EPYC).", "DD-RSH-CAM band edges of the host in our DFT code (6 atoms): 43 s on 8 vCPUs (Intel Xeon).", "DD-RSH-CAM relaxation, with a search for lower states, in our DFT code (78 atoms): 2,326 s on 8 vCPUs (Intel Xeon).", "HSE06 single point of a reference in our DFT code, 2 runs (2 atoms): 24 to 37 s each on 8 vCPUs (AMD EPYC).", "r²SCAN single point, with a search for lower states, in our DFT code, 3 runs (78 atoms): 111 to 130 s each on 8 vCPUs (Intel Xeon).", "r²SCAN single point of a reference in our DFT code, 2 runs (2 atoms): 4 to 6 s each on 8 vCPUs (AMD EPYC)."]}